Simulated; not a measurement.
{"material": "amorphous Ge₁₄Sb₁₄As₈Te₆₄", "nominal_atomic_percent": {"As": 8.0, "Ge": 14.0, "Sb": 14.0, "Te": 64.0}, "how_its_cells_were_made": "A learned potential (a NEP) cooled 6 melts of about 100 atoms (starting temperature 1200 K) at 0.7 K/ps, under 0.3 GPa, and another, PET-MAD, annealed them. VASP, in r²SCAN+rVV10 without spin, then relaxed each glass's atoms and volume at 0 K. The melts were cooled under a load, which was chosen to bring six trial glasses near their measured densities. So fast a quench leaves more disorder than a real glass has, and the composition may really crystallise or unmix.", "cell": "Number 3 of 6. One cell's values scatter about the glass's.", "atoms_in_the_cell": {"As": 8, "Ge": 14, "Sb": 14, "Te": 64}, "structure": {"method": "A learned potential's quench, last relaxed in r²SCAN+rVV10 by our DFT code.", "cubic_cell_side_angstrom": 15.024, "positions_angstrom": {"As": [[5.14, 12.56, 9.58], [14.12, 5.01, 14.59], [11.19, 10.66, 14.86], [3.87, 11.91, 0.93], [0.02, 2.83, 0.28], [2.67, 12.94, 9.36], [2.41, 11.75, 11.56], [5.95, 13.94, 13.1]], "Ge": [[2.59, 9.34, 8.68], [5.41, 6.93, 8.18], [8.64, 14.76, 0.73], [3.95, 1.26, 6.56], [10.55, 0.54, 8.05], [7.05, 13.96, 6.9], [14.7, 2.06, 5.34], [10.6, 0.77, 4.41], [0.48, 5.66, 12.63], [6.87, 11.69, 13.95], [14.56, 6.11, 3.46], [1.03, 0.05, 4.28], [14.83, 9.47, 14.69], [7.76, 11.63, 3.8]], "Sb": [[11.24, 4.54, 5.0], [6.4, 3.13, 14.32], [10.78, 4.52, 8.84], [11.16, 8.49, 5.51], [14.54, 13.35, 9.98], [11.8, 10.41, 9.19], [8.55, 1.81, 11.22], [2.1, 1.97, 13.78], [3.58, 5.94, 14.77], [12.0, 13.08, 13.87], [13.58, 7.75, 7.0], [6.16, 8.79, 2.22], [15.02, 12.73, 1.6], [4.95, 5.04, 5.0]], "Te": [[4.79, 2.27, 4.36], [8.6, 8.12, 11.38], [8.87, 13.67, 8.76], [6.09, 5.96, 13.45], [2.18, 2.68, 7.91], [7.16, 8.18, 4.88], [4.94, 9.99, 14.48], [4.47, 10.21, 10.64], [12.85, 10.3, 1.95], [2.92, 14.06, 5.79], [8.34, 4.84, 3.71], [8.59, 10.82, 12.09], [1.13, 3.88, 3.85], [8.78, 2.29, 2.47], [2.26, 5.04, 6.19], [12.48, 9.36, 12.98], [3.8, 7.27, 2.35], [5.03, 11.15, 3.42], [8.28, 4.69, 10.24], [13.22, 1.49, 13.93], [13.49, 4.87, 6.81], [2.64, 0.45, 10.06], [10.14, 10.75, 6.99], [5.84, 0.78, 8.27], [0.04, 0.9, 11.73], [14.88, 12.71, 4.46], [6.24, 4.57, 7.47], [10.67, 2.82, 0.46], [3.87, 3.36, 0.87], [0.33, 9.41, 10.19], [12.73, 2.3, 3.52], [7.72, 5.97, 1.09], [3.06, 6.73, 9.26], [1.81, 10.41, 1.61], [9.39, 3.8, 13.1], [12.1, 6.53, 10.45], [7.56, 14.29, 4.39], [1.41, 8.19, 12.78], [8.42, 12.0, 1.1], [14.28, 11.03, 7.93], [0.36, 8.18, 4.84], [5.93, 15.02, 0.46], [9.34, 8.2, 0.69], [14.42, 5.03, 10.39], [11.74, 13.02, 10.38], [12.11, 14.28, 1.46], [10.89, 7.05, 13.61], [9.19, 14.5, 13.16], [12.28, 14.26, 6.55], [0.57, 6.6, 1.09], [5.56, 2.09, 11.91], [2.59, 4.2, 12.1], [4.65, 8.22, 6.01], [14.64, 11.86, 13.35], [1.91, 14.93, 1.77], [12.05, 6.35, 2.91], [14.43, 0.33, 7.92], [9.67, 6.48, 6.83], [11.48, 1.71, 10.19], [5.71, 11.77, 7.15], [9.4, 2.25, 6.44], [7.08, 8.74, 9.04], [3.3, 13.47, 13.35], [11.23, 12.29, 3.24]]}}, "density": {"method": "The volume that VASP's r²SCAN+rVV10 gave after the learned potential's quench.", "known_error": "It was about 4% under the measured density in 32 chalcogenide glasses and films.", "g_per_cm3": 5.63}, "thermal_conductivity": {"method": "Calculated by the harmonic theory of Allen and Feldman, in r²SCAN+rVV10 without spin, by our plane-wave PAW DFT code. That relaxed the cell's atoms again at its volume, to 0.003 eV/Å, and found its force constants by perturbation theory, at 300 eV and Γ. They were interpolated to 4×4×4 wavevectors. The long-ranged forces of the Born charges are left out in this cell, and the levels there are smeared by 0.05 eV. A mode's diffusivity sums its couplings to the others by the heat flux, and we gave that sum's delta function a Gaussian's standard deviation of 0.28 meV, which is four spacings of the lower half of the modes. The modes have Bose–Einstein statistics, and the structure is frozen at every temperature. Anharmonicity, the long free paths of sound waves, any electrons' heat and a film's interfaces are left out.", "known_error": "It usually reads low, and it failed its check on changes. For about 35 chalcogenide glasses and films at room temperature, it gave a median of about 0.75 of the measured value, and 0.6 to 1.15 for eight in ten. Most bulk selenides read about 0.7, as did Ge₂Sb₂Te₅, the best-measured film, while one laboratory's films and two Te-rich glasses mostly read high. It followed the changes among bulk Ge–Ga–Se glasses, but among like tellurides it did worse than assuming none. Other temperatures are unchecked, and many such glasses soften or crystallise below 600 K.", "at_300_k_w_per_m_k": 0.143, "along_x_y_and_z_at_300_k_w_per_m_k": [0.151, 0.141, 0.138], "by_temperature_w_per_m_k": {"100 K": 0.135, "150 K": 0.14, "200 K": 0.142, "250 K": 0.143, "300 K": 0.143, "400 K": 0.144, "500 K": 0.144, "600 K": 0.144}, "notes_on_the_results": {"cautions": ["Its response to a field was very uneven, or off by over 10% by the program's estimate, so it was run again without the field."]}}, "run_times": ["r²SCAN+rVV10 relaxation, perturbation theory with a field and Allen–Feldman sums in our DFT code (100 atoms): 3,130 s on 16 vCPUs (AMD EPYC).", "r²SCAN+rVV10 relaxation, perturbation theory and Allen–Feldman sums in our DFT code (100 atoms): 2,782 s on 16 vCPUs (AMD EPYC)."]}